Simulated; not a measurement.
{"formula": "CH4O2N2", "space_group": "P2_12_12_1", "property": "relaxed structure and formation energy", "method": {"name": "r²SCAN+rVV10", "program": "dft", "known_error": "On molecular and organic crystals with hydrogen in our tests, none with a Hubbard U, it put 14 formation energies 0.1 eV per atom below their measured enthalpies, and made volumes 5% too small, on average. Its competing phases and elements may have used any of our builds. Put on one zero, their energies agreed within 0.13 meV per atom in nine of ten, but about one magnetic run in fifty ended in another state."}, "notes": ["The hull is built from a list of measured and predicted phases of these elements, in the same method. Most of those were relaxed by a learned potential and then loosely by DFT, which in a few left the potential's cell as it was.", "The formation energy leaves out zero-point energy, which matters with so much hydrogen, and in our tests those of compounds rich in N–H bonds lay 0.06 to 0.19 eV per atom below their measured enthalpies.", "The cohesive energy is relative to free atoms, and not to free molecules.", "A label such as H1 counts that element's sites, in the structure's order.", "The formation energy is relative to graphite, H₂ molecules, O₂ molecules and N₂ molecules.", "Our list of phases has no other structure of this formula, so none was compared.", "In a crystal of molecules, the gap in r²SCAN+rVV10 was typically 35 to 45% narrower than by G₀W₀ in our tests."], "structure": {"cell": {"a": 4.578, "b": 7.284, "c": 8.561}, "sites": [["C", "4a", 0.1151, 0.0161, 0.4952], ["H", "4a", 0.0609, 0.2228, 0.8531], ["H", "4a", 0.1559, 0.8491, 0.7718], ["H", "4a", 0.2133, 0.3446, 0.7037], ["H", "4a", 0.2981, 0.5128, 0.9147], ["O", "4a", 0.0431, 0.1249, 0.3869], ["O", "4a", 0.1493, 0.072, 0.0048], ["N", "4a", 0.0456, 0.3418, 0.7864], ["N", "4a", 0.0839, 0.5005, 0.882]], "relaxed_in": "r²SCAN+rVV10", "before_relaxation": {"source": "a measured one from the Crystallography Open Database", "space_group": "P2_12_12_1", "cell": {"a": 4.602, "b": 7.367, "c": 8.68}, "sites": [["C", "4a", 0.1135, 0.0137, 0.4929], ["H", "4a", 0.0532, 0.2457, 0.8456], ["H", "4a", 0.1286, 0.8514, 0.7578], ["H", "4a", 0.1833, 0.3423, 0.717], ["H", "4a", 0.2162, 0.5823, 0.868], ["O", "4a", 0.0406, 0.1199, 0.3852], ["O", "4a", 0.1533, 0.0741, 0.0034], ["N", "4a", 0.0441, 0.3455, 0.7881], ["N", "4a", 0.0835, 0.5024, 0.8843]]}}, "values": {"formation_energy_eV_per_atom": -0.631, "energy_above_hull_meV_per_atom": 133, "cohesive_energy_eV_per_atom": 4.23, "band_gap_eV": 5.99, "gap_is_direct": true, "least_direct_gap_eV": 5.99, "density_g_per_cm3": 1.77, "volume_Å3_per_atom": 7.93, "magnetic_order": "none", "dimensions_of_bonding": 0, "is_polar": false, "nearest_neighbours_Å": {"H–N": 1.02, "C–O": 1.26}, "neighbours": {"C": "2 O at 1.26 Å (126° apart) and 1 N at 1.40 Å", "H1, H2 and H3": "1 N at 1.04 to 1.05 Å, facing 1 O at 1.70 to 1.75 Å (N–H···O 161 to 172°)", "H4": "1 N at 1.02 Å, facing 1 O at 1.86 Å (N–H···O 154°)", "O1 and O2": "1 C at 1.26 Å", "N1": "3 H (2 at 1.04 and 1 at 1.05 Å) and 1 N at 1.43 Å", "N2": "1 H at 1.02 Å, 1 C at 1.40 Å and 1 N at 1.43 Å (C–N–N 115°)"}, "lowest_mixture_of_other_formulas": [{"formula": "NH4HCO3", "space_group": "Pccn", "share_of_atoms": 0.556, "formation_energy_eV_per_atom": -0.965, "structure_is_from": "the Materials Project"}, {"formula": "NH4CH2O2N", "space_group": "Ibam", "share_of_atoms": 0.306, "formation_energy_eV_per_atom": -0.731, "structure_is_from": "the Materials Project"}, {"formula": "N2", "space_group": "P4_2/mnm", "share_of_atoms": 0.111, "formation_energy_eV_per_atom": -0.047, "structure_is_from": "the Materials Project"}, {"formula": "C", "share_of_atoms": 0.028}], "energy_above_that_mixture_meV_per_atom": 133}, "measured": ["Measured at 100 K: a = 4.602 Å, b = 7.367 Å and c = 8.680 Å (Lee et al., Chemical Communications, 2011; COD 7106942). The relaxed volume is 3.0% smaller. In the measured cell, the relaxed fractional coordinates put every atom but H within 0.05 Å of its measured place, and every H within 0.76 Å. A measured place of H is often rough, above all where it was found with X-rays, which hardly see H and put it too near the atom that it is bonded to.", "Measured: volume 8.18 Å³/atom (100 K, diffraction)."], "notes_on_the_results": {"notes": ["DFT reaches this structure both by itself and after a learned potential has taken the relaxation's first steps. No distortion of lower symmetry was looked for, except any that an order of spins or orbitals brings, so the crystal may be unstable against one.", "The strongest bonds, judged by their lengths, form separate CH₄O₂N₂ groups, and the shortest contact between those is H–O at 1.70 Å. Between atoms other than H it is O–N at 2.73 Å.", "The relaxed crystal is itself among the listed phases, and the Materials Project or the COD lists a sample in its space group.", "No moments survive from a start with parallel spins.", "The band gap is direct, at a point near k = (0.44, 0, 0). Here k is in the reciprocal axes of the conventional cell."]}, "run_times": {"relaxation_and_ground_state": ["The learned potential PET-MAD, first guess at the structure, which DFT may not use (36 atoms): 20 s on 4 vCPUs (AMD EPYC).", "r²SCAN+rVV10 single point, 2 runs (36 atoms, 45 k-points, spin-polarised): 11 to 14 s each on 16 vCPUs (Intel Xeon).", "r²SCAN+rVV10 relaxation, 4 runs (36 atoms): from 14 s (24 k-points, 7 steps) to 28 s (45 k-points, 13 steps) on 16 vCPUs (Intel Xeon), summing to 85 s.", "r²SCAN+rVV10 single point with band energies, 3 runs (36 atoms, 32 k-points): from 12 s (bands at 31 k-points) to 19 s (bands at 69 k-points) on 16 vCPUs (Intel Xeon), summing to 48 s.", "Together these used 43 vCPU-minutes."]}}